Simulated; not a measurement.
{"what": "The least recoil energy that knocks Sn off a surface, as in sputtering and in the ion step of plasma atomic layer etching", "surface": "bare rutile SnO₂(110)", "kick": "It's given to the Sn atom, along the outward normal.", "series": "Other records change the material, its ending, the modifier, its coverage, the kicked atoms or the angle.", "method": "Born–Oppenheimer molecular dynamics in plane-wave PAW DFT, with r²SCAN in VASP, a cutoff of 400 eV and no dipole correction. It has Γ alone, Gaussian smearing of 0.08 eV, whose free energy it follows, and the PAW files O and Sn_d.", "search": "The kicked atoms are given one common velocity, and the rest start still, at 0 K. Velocity Verlet moves them on VASP's forces, with no thermostat and a time step that keeps each move under about 0.1 Å. As bonds stretch, the electrons are solved again from spin-polarised starts, and a lower state is taken. A trial near the threshold then goes back to about where that state became the lower. The energy that it still gains is added to the outward motion of the kicked atoms and their ligands. A trial ends once the leading atom has turned back, or has come clear, with whatever it carries, by 2.5 Å more than the covalent radii's sum and at least 4 Å, or by 0.8 Å less once it's over the whole slab and pulled by under 0.2 eV/Å. One that does neither in 1.6 ps or 700 steps, or that nears the slab's next image, counts as not leaving. One that is clear counts as leaving if it has energy to spare. That is its kinetic energy along the normal, less the binding that remains and the numerical drift of the total energy, of which a hot molecule, or one with atoms that weren't kicked, is charged only its rise's share. The binding comes from the slab and the fragment calculated apart, each neutral and as it stands. Kicks are tried until one that takes it off and one that doesn't lie within 6%. That assumes that a stronger kick never does less, which can fail where the atom runs into others or can take them with it. Where that seemed likely, a weaker kick was tried too.", "limits": "This is one site and one direction, and counts only the first flight. What leaves is taken to be neutral, and the electrons stay in their lowest state that was found. Their total spin is free to change, which a real flight may be too quick for, and would then cost more. There are no vibrations, which would spread the threshold, and no spin–orbit coupling, which would lower it for a heavy open-shell atom. It isn't the ion energy at which sputtering begins, since an ion passes on only part of its energy, and that has to be turned outwards.", "check_against_measurements": "Three thresholds in r²SCAN were checked against electron-beam damage. A threshold's largest part is the energy to free an atom, which was checked by 24 elements' cohesive energies, without zero-point or spin–orbit terms. In r²SCAN those are a mean of 0.36 eV (6%) off, and the differences between elements 0.51 eV (25%), of which 94% have the right sign. The three thresholds meet the marks that were set beforehand, and those differences miss theirs, of 20%. Neither check has a surface of this sort, so it's unchecked.", "slab": "Sn₄₈O₉₆, over 129 Å². The slab was cut from the bulk crystal, with 4 trilayers, of which the lowest 2 are held. Its back is bare and relaxed. Binding on this face changes with the number of layers. On the bare slab, split water is bound about 0.1 eV (6%) more weakly than with five or six. Its lattice is r²SCAN+rVV10's, from our DFT code. Its free atoms were relaxed in r²SCAN in VASP, to a largest force of 0.03 eV/Å.", "threshold_in_r²SCAN": {"eV": 15.4, "between_eV": [15.24, 16.08], "found": "where the spare energy vanishes, by interpolation", "the_Sn_leaves_just_above_it_as": "Sn", "ratio_to_the_frozen_removal_energy": 1.04}, "the_kicked_atoms": {"about": "In r²SCAN, before the kick. Bonds are judged by distance, up to 1.25 times the covalent radii's sum, but none is counted between a compound's cations, and only one for an H on a non-metal. Bader's charges scatter by about 0.1 e between like atoms.", "kicked_mass_Da": 118.7, "depth_of_the_Sn_under_the_highest_atom_Å": 1.59, "bonds_to_the_rest_Å": {"Sn–O": [1.99, 2.05, 2.05, 2.05, 2.05]}, "Bader_charges_e": {"the_kicked_Sn": 2.48, "mean_of_the_atoms_that_hold_it": {"O": -1.25}}, "the_slab's_gap_on_these_k_points_eV": 1.42}, "frozen_removal_energy": {"about": "The energy to take the kicked atoms far away with every atom frozen, theirs and the slab's, as single points on the r²SCAN structure. The slab and the free atoms are each neutral, and each the lowest that a few starting spins led to. The other methods start from r²SCAN's electronic states, and only rVV10 has long-range dispersion. Nothing relaxes, so it's more than a desorption energy.", "eV": {"r²SCAN": 14.9, "r²SCAN+rVV10": 15.23, "PBEsol": 14.51, "RPBE": 12.48, "HSE06": 15.48}, "the_methods": "agree that it costs energy", "spread_eV": 3.0, "spread_%_of_r²SCAN's": 20.1, "moments_in_r²SCAN_μB": {"free Sn": 2, "the slab that is left": 3.98}}, "trials_in_r²SCAN": [{"kick_eV": 15.24, "outcome": "Sn comes clear, but would fall back", "after_fs": 168, "steps_calculated": 68, "highest_rise_Å": 4.89, "kinetic_energy_along_the_normal_eV": 1.51, "binding_that_remains_eV": 1.64, "spare_eV": -0.22, "gained_by_changes_of_spin_state_eV": 0.01, "drift_of_the_total_energy_%_of_the_kick": 0.6}, {"kick_eV": 16.08, "outcome": "Sn leaves", "after_fs": 153, "steps_calculated": 64, "highest_rise_Å": 4.9, "kinetic_energy_along_the_normal_eV": 2.32, "binding_that_remains_eV": 1.53, "spare_eV": 0.71, "gained_by_changes_of_spin_state_eV": 0.01, "drift_of_the_total_energy_%_of_the_kick": 0.4}, {"kick_eV": 21.16, "outcome": "Sn leaves", "after_fs": 111, "steps_calculated": 55, "highest_rise_Å": 4.91, "kinetic_energy_along_the_normal_eV": 7.17, "binding_that_remains_eV": 1.34, "spare_eV": 5.79, "gained_by_changes_of_spin_state_eV": 0.13, "drift_of_the_total_energy_%_of_the_kick": 0.2}], "the_slowest_flight_that_left": {"about": "In r²SCAN, after the kick of 16.08 eV. The rise, the kinetic energy and the pull are along the normal, for the centre of mass of the kicked atoms with any ligands that hung on them, less any that have broken away. Their moment is that within the PAW spheres, which hold only part of it.", "columns": ["fs", "rise_Å", "kinetic_energy_eV", "the_cell's_potential_energy_eV", "pull_back_eV_per_Å", "moment_μB"], "rows": [[10.17, 0.51, 14.67, 1.36, 4.03, 0.0], [21.6, 1.05, 12.62, 3.18, 2.67, 0.22], [33.82, 1.58, 11.04, 4.39, 3.19, 0.2], [44.66, 2.03, 9.95, 5.17, 3.05, 0.01], [58.66, 2.57, 7.98, 6.77, 4.14, 0.02], [71.81, 3.01, 6.11, 8.52, 4.11, 0.03], [89.61, 3.52, 4.22, 10.74, 3.01, 0.19], [110.61, 4.03, 3.12, 12.01, 1.44, 0.38], [134.61, 4.54, 2.57, 12.65, 0.83, 0.46]], "hardest_pull_eV_per_Å": 4.32, "at_a_rise_of_Å": 0.69, "as_Sn_comes_clear": {"angle_from_the_normal_deg": 0, "kinetic_energy_of_its_sideways_motion_eV": 0.0, "kinetic_energy_of_the_slab_eV": 1.09, "largest_move_of_an_atom_of_the_slab_Å": 0.93}}, "least_energy_of_a_particle_that_could_give_the_kick": {"about": "By the kinematics of one elastic head-on collision, from the r²SCAN threshold. They hold only for one direct hit from behind the atom, as by an electron that has crossed a thin foil, and aren't thresholds for a plasma's ions.", "an_ion_eV": {"He": 122.0, "Ne": 31.1, "Ar": 20.5, "Kr": 15.9, "Xe": 15.5}, "an_electron_keV": 545.0}, "tests_of_the_method": {"The frozen removal energy in r²SCAN on a shifted 2×2 mesh": {"eV": 14.93, "difference_eV": 0.03, "difference_%": 0.2}}, "structure": {"about": "In Å, with atoms counted from 0.", "cell": [[11.709, 0.0, 0.0], [4.018, 10.997, 0.0], [0.0, 0.0, 26.9]], "symbols": ["O", "O", "O", "O", "O", "O", "Sn", "Sn", "Sn", "Sn", "Sn", "Sn", "Sn", "Sn", "Sn", "Sn", "Sn", "Sn", "O", "O", "O", "O", "O", "O", "O", "O", "O", "O", "O", "O", "O", "O", "O", "O", "O", "O", "O", "O", "O", "O", "O", "O", "Sn", "Sn", "Sn", "Sn", "Sn", "Sn", "Sn", "Sn", "Sn", "Sn", "Sn", "Sn", "O", "O", "O", "O", "O", "O", "O", "O", "O", "O", "O", "O", "O", "O", "O", "O", "O", "O", "O", "O", "O", "O", "O", "O", "Sn", "Sn", "Sn", "Sn", "Sn", "Sn", "Sn", "Sn", "Sn", "Sn", "Sn", "Sn", "O", "O", "O", "O", "O", "O", "O", "O", "O", "O", "O", "O", "O", "O", "O", "O", "O", "O", "O", "O", "O", "O", "O", "O", "Sn", "Sn", "Sn", "Sn", "Sn", "Sn", "Sn", "Sn", "Sn", "Sn", "Sn", "Sn", "O", "O", "O", "O", "O", "O", "O", "O", "O", "O", "O", "O", "O", "O", "O", "O", "O", "O"], "positions": [[9.784, 2.749, 2.0], [12.405, 4.582, 2.0], [3.318, 6.415, 2.0], [5.939, 8.248, 2.0], [8.56, 10.081, 2.0], [7.163, 0.916, 2.0], [11.706, 0.0, 3.57], [2.619, 1.833, 3.57], [5.24, 3.666, 3.57], [7.861, 5.498, 3.57], [10.482, 7.331, 3.57], [13.104, 9.164, 3.57], [11.095, 3.666, 3.164], [13.716, 5.498, 3.164], [4.628, 7.331, 3.164], [7.25, 9.164, 3.164], [5.852, 0.0, 3.164], [8.474, 1.832, 3.164], [12.303, 1.937, 3.285], [3.216, 3.77, 3.285], [5.837, 5.603, 3.285], [8.458, 7.436, 3.285], [11.079, 9.269, 3.285], [9.682, 0.104, 3.285], [9.886, 5.394, 3.286], [12.507, 7.226, 3.286], [3.42, 9.059, 3.286], [6.041, 10.892, 3.286], [4.644, 1.728, 3.286], [7.265, 3.561, 3.286], [9.784, 2.749, 4.616], [12.405, 4.582, 4.616], [3.318, 6.415, 4.616], [5.939, 8.248, 4.616], [8.56, 10.08, 4.616], [7.163, 0.916, 4.616], [11.706, 0.0, 5.556], [2.619, 1.833, 5.556], [5.24, 3.666, 5.556], [7.861, 5.499, 5.556], [10.482, 7.332, 5.556], [13.103, 9.165, 5.556], [9.784, 2.749, 6.634], [12.405, 4.582, 6.634], [3.318, 6.415, 6.634], [5.939, 8.248, 6.634], [8.56, 10.081, 6.634], [7.163, 0.916, 6.634], [1.308, 0.916, 6.898], [3.93, 2.749, 6.898], [6.551, 4.582, 6.898], [9.172, 6.415, 6.898], [11.793, 8.248, 6.898], [14.414, 10.081, 6.898], [10.341, 4.743, 6.744], [12.962, 6.576, 6.744], [3.875, 8.409, 6.744], [6.496, 10.242, 6.744], [5.099, 1.077, 6.744], [7.72, 2.91, 6.744], [11.848, 2.589, 6.745], [2.76, 4.422, 6.745], [5.381, 6.254, 6.745], [8.002, 8.087, 6.745], [10.624, 9.92, 6.745], [9.226, 0.756, 6.745], [11.706, 0.0, 8.166], [2.619, 1.833, 8.166], [5.24, 3.666, 8.166], [7.861, 5.498, 8.166], [10.482, 7.331, 8.166], [13.104, 9.164, 8.166], [9.782, 2.748, 8.726], [12.404, 4.581, 8.726], [3.316, 6.414, 8.726], [5.937, 8.247, 8.726], [8.559, 10.08, 8.726], [7.161, 0.915, 8.726], [11.707, 0.0, 10.266], [2.62, 1.833, 10.267], [5.241, 3.666, 10.266], [7.862, 5.499, 10.267], [10.483, 7.332, 10.267], [13.104, 9.164, 10.266], [11.093, 3.665, 9.998], [13.714, 5.497, 9.998], [4.627, 7.33, 9.998], [7.248, 9.163, 9.998], [5.851, -0.001, 9.998], [8.472, 1.832, 9.998], [12.264, 1.993, 10.151], [3.177, 3.826, 10.151], [5.798, 5.659, 10.151], [8.419, 7.492, 10.151], [11.041, 9.325, 10.151], [9.643, 0.16, 10.151], [9.925, 5.338, 10.15], [12.547, 7.171, 10.15], [3.459, 9.004, 10.15], [6.08, 10.837, 10.149], [4.683, 1.673, 10.149], [7.304, 3.506, 10.15], [9.782, 2.749, 11.346], [12.404, 4.582, 11.346], [3.316, 6.415, 11.346], [5.937, 8.248, 11.346], [8.559, 10.081, 11.346], [7.161, 0.917, 11.346], [4.019, 10.996, 12.295], [2.622, 1.831, 12.295], [5.243, 3.664, 12.295], [7.864, 5.497, 12.295], [10.485, 7.331, 12.295], [13.106, 9.163, 12.295], [9.786, 2.749, 13.335], [12.407, 4.582, 13.335], [3.319, 6.415, 13.335], [5.941, 8.248, 13.336], [8.562, 10.081, 13.336], [7.164, 0.916, 13.336], [1.311, 0.917, 13.755], [3.931, 2.75, 13.755], [6.553, 4.582, 13.755], [9.174, 6.415, 13.755], [11.795, 8.248, 13.755], [14.416, 10.081, 13.755], [10.382, 4.688, 13.629], [13.003, 6.521, 13.629], [3.915, 8.354, 13.629], [6.537, 10.186, 13.629], [5.139, 1.022, 13.63], [7.76, 2.855, 13.629], [11.811, 2.644, 13.625], [2.724, 4.477, 13.625], [5.345, 6.309, 13.625], [7.966, 8.142, 13.625], [10.587, 9.975, 13.625], [9.19, 0.811, 13.625], [11.707, 0.002, 14.926], [2.62, 1.835, 14.926], [5.241, 3.668, 14.926], [7.862, 5.501, 14.926], [10.484, 7.334, 14.926], [13.105, 9.167, 14.926]], "held_atoms": [0, 1, 2, 3, 4, 5, 6, 7, 8, 9, 10, 11, 12, 13, 14, 15, 16, 17, 18, 19, 20, 21, 22, 23, 24, 25, 26, 27, 28, 29, 30, 31, 32, 33, 34, 35, 36, 37, 38, 39, 40, 41, 42, 43, 44, 45, 46, 47, 48, 49, 50, 51, 52, 53, 54, 55, 56, 57, 58, 59, 60, 61, 62, 63, 64, 65, 66, 67, 68, 69, 70, 71], "kicked_atoms": [114], "direction_of_the_kick": [0, 0, 1], "moves_of_over_0.2_Å_by_the_end_of_the_trial_at_16.08_eV": {"O 103": [-0.05, -0.04, 0.23], "O 107": [0.06, 0.04, 0.23], "O 108": [-0.19, 0.28, 0.07], "O 111": [0.19, -0.27, 0.06], "Sn 114": [0.0, -0.01, 4.9], "Sn 115": [-0.01, -0.01, 0.32], "Sn 119": [0.01, 0.01, 0.32], "O 126": [0.29, 0.4, 0.79], "O 131": [-0.47, -0.14, 0.79], "O 132": [0.46, 0.15, 0.79], "O 137": [-0.29, -0.38, 0.79], "O 139": [0.25, -0.2, 0.09], "O 140": [-0.24, 0.2, 0.09], "O 142": [-0.1, 0.29, 0.1], "O 143": [0.11, -0.3, 0.08]}}, "run_times": ["r²SCAN relaxation in VASP (144 atoms): 890 s on 32 vCPUs (AMD EPYC).", "single point in VASP (r²SCAN), 7 runs (143 to 144 atoms): 341 to 3,171 s each on 32 vCPUs (AMD EPYC, Intel Xeon).", "single points of a free atom or molecule in VASP, in several spin states (r²SCAN) (1 atoms): 38 s on 16 vCPUs (AMD EPYC).", "a leg of a r²SCAN trajectory in VASP, 17 runs (144 atoms): 2,784 to 6,148 s each on 32 vCPUs (AMD EPYC, Intel Xeon).", "single points in VASP (r²SCAN, r²SCAN+rVV10, PBEsol, RPBE), 2 runs (143 to 144 atoms): 433 to 3,072 s each on 32 vCPUs (AMD EPYC).", "single points of a free atom or molecule in VASP, in several spin states (r²SCAN, r²SCAN+rVV10, PBEsol, RPBE) (1 atoms): 60 s on 16 vCPUs (AMD EPYC).", "r²SCAN single point in VASP, with Bader's charges by critic2 (144 atoms): 361 s on 32 vCPUs (AMD EPYC).", "single points in VASP (r²SCAN, HSE06), 2 runs (143 to 144 atoms): 2,280 to 10,755 s each on 32 vCPUs (AMD EPYC, Intel Xeon).", "single points of a free atom or molecule in VASP, in several spin states (r²SCAN, HSE06) (1 atoms): 67 s on 16 vCPUs (AMD EPYC)."]}